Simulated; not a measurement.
{"formula": "Sr3Gd4O9", "space_group": "R3", "property": "electronic permittivity and Born charges", "method": {"name": "HSE06 perturbation theory, with the ions held, on the structure from r²SCAN, in its magnetic order", "program": "dft", "known_error": "In our tests of HSE06 on 15 magnetic insulators, beside four in which it gave no value or didn't finish, the electronic permittivity was typically 6% from the measured one, and no crystal's mean error was much over 10%, except in two compounds of Eu, whose values were 20 and 51% too high."}, "notes": ["The indices and the reflectance, at normal incidence, hold well below the gap and above the vibrations, and the polarisability is by Clausius and Mossotti's relation. A single permittivity is a mean over directions, and the single index and the reflectance follow from the mean electronic permittivity. The principal indices are listed lowest first, and the birefringence is their spread.", "Tensors have x along a and y in the plane of a and b, and a Born tensor is that of the atom at its site's listed position, with a row for each direction of the field. An element's sites are numbered in the structure's order.", "The structure's stability wasn't tested in HSE06.", "The remaining notes are on the crystal's structure and ground state.", "The gap in r²SCAN is typically 20 to 30% too narrow, by our tests.", "r²SCAN can choose the wrong magnetic order, or give one to a crystal that really has none."], "caution": "The crystal's structure or ground state is in some doubt; see the notes after the results.", "structure": {"cell": {"a": 6.008, "c": 25.688}, "sites": [["Sr", "3a", 0, 0, 0], ["Sr", "3a", 0, 0, 0.1771], ["Sr", "3a", 0, 0, 0.5693], ["Gd", "3a", 0, 0, 0.3076], ["Gd", "3a", 0, 0, 0.4333], ["Gd", "3a", 0, 0, 0.7433], ["Gd", "3a", 0, 0, 0.8717], ["O", "9b", 0.0201, 0.6239, 0.0361], ["O", "9b", 0.0665, 0.3369, 0.9226], ["O", "9b", 0.0713, 0.732, 0.4825]], "relaxed_in": "r²SCAN", "starting_structure": "a guess, made by putting other elements into a known structure and scaling its cell"}, "values": {"electronic_permittivity": 3.56, "refractive_index": 1.89, "principal_refractive_indices": [1.881, 1.881, 1.898], "birefringence": 0.017, "reflectance_below_the_gap": 0.094, "electronic_polarisability_Å3_per_formula_unit": 29.4, "electronic_permittivity_tensor": [[3.54, 0, 0], [0, 3.54, 0], [0, 0, 3.6]], "born_charges_e": [{"site": "Sr1", "mean": 2.43, "tensor": [[2.5, 0.03, 0], [-0.03, 2.5, 0], [0, 0, 2.29]]}, {"site": "Sr2", "mean": 2.42, "tensor": [[2.59, -0.03, 0], [0.03, 2.59, 0], [0, 0, 2.1]]}, {"site": "Sr3", "mean": 2.47, "tensor": [[2.63, -0.03, 0], [0.03, 2.63, 0], [0, 0, 2.15]]}, {"site": "Gd1", "mean": 3.96, "tensor": [[3.63, -0.2, 0], [0.2, 3.63, 0], [0, 0, 4.61]]}, {"site": "Gd2", "mean": 3.52, "tensor": [[3.3, -0.1, 0], [0.1, 3.3, 0], [0, 0, 3.96]]}, {"site": "Gd3", "mean": 3.46, "tensor": [[3.51, 0.1, 0], [-0.1, 3.51, 0], [0, 0, 3.37]]}, {"site": "Gd4", "mean": 3.92, "tensor": [[3.82, 0.21, 0], [-0.21, 3.82, 0], [0, 0, 4.13]]}, {"site": "O1", "mean": -2.45, "tensor": [[-2.74, -0.48, 0.36], [-0.49, -2.1, 0.53], [0.25, 0.54, -2.5]]}, {"site": "O2", "mean": -2.51, "tensor": [[-2.03, -0.01, -0.13], [-0.01, -2.98, -0.68], [-0.13, -0.78, -2.51]]}, {"site": "O3", "mean": -2.44, "tensor": [[-2.71, 0.48, -0.41], [0.49, -2.08, 0.42], [-0.38, 0.47, -2.53]]}]}, "ground_state": {"method": "r²SCAN", "program": "dft", "energy_above_hull_meV_per_atom": 75, "magnetic_order": "ferrimagnetic", "kind_of_order_is_decided_in_this_method": false}, "notes_on_the_results": {"notes": ["The remaining notes are on the crystal's structure and ground state.", "The magnetic order is undecided, since the lowest states are too close to rank with confidence. Its opposed Gd moments are equal, as in an antiferromagnet, and it counts as ferrimagnetic only because no symmetry relates their sites."]}, "run_times": {"this_property": ["HSE06 single point (16 atoms, 16 k-points, spin-polarised): 37 s on 16 vCPUs (AMD EPYC).", "HSE06 DFPT permittivity and Born charges with their ground state (16 atoms, 16 k-points, spin-polarised): 7.3 min on 32 vCPUs (AMD EPYC).", "Together these used 4.1 vCPU-hours."]}}